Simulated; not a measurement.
{"formula": "GdFe4B", "space_group": "P6/mmm", "property": "magnetic moments under pressure", "method": {"name": "r²SCAN, from cells of slightly less and more volume with the shape and atoms relaxed, at 0 K", "program": "dft", "known_error": "In our tests of r²SCAN on three strongly magnetic metals, the net moment's fall with pressure was within 12% of the measured one in two of them, but three times too small in YFe₂, and in 29 crystals whose d ln m/d ln V was 1 or more, another meta-GGA found no magnetic order in half, and typically differed by a factor of two in the rest."}, "notes": ["The remaining notes are on the crystal's structure and ground state.", "r²SCAN can give a metal moments that are too large, or that the real one lacks, and can choose the wrong order."], "structure": {"cell": {"a": 5.093, "c": 7.072}, "sites": [["Gd", "1a", 0, 0, 0], ["Gd", "1b", 0, 0, 0.5], ["Fe", "2c", "1/3", "2/3", 0], ["Fe", "6i", 0.5, 0, 0.2851], ["B", "2d", "1/3", "2/3", 0.5]], "relaxed_in": "r²SCAN", "starting_structure": "a calculated one from the Materials Project"}, "values": {"log_moment_slope_with_log_volume": 0.51, "hydrostatic_bulk_modulus_GPa": 146}, "ground_state": {"method": "r²SCAN", "program": "dft", "energy_above_hull_meV_per_atom": 0, "magnetic_order": "ferrimagnetic"}, "notes_on_the_results": {"notes": ["With 2% less and more volume (steps of 0.02 in ln V), and the shape and atoms relaxed, in the same magnetic order, the pressure changes by +3.06 and −2.77 GPa, which is a bulk modulus of 146 GPa. Each 1% of volume changes a by 0.35% and c by 0.30%.", "The integral of the spin density's size, which is 3.10 μB per atom, changes by −1.00% when squeezed and by +1.03% when stretched, so d ln m/d ln V is 0.51. The net moment changes by −0.085 and +0.090 μB per formula unit."]}, "run_times": {"this_property": ["r²SCAN relaxation in a fixed cell, 7 runs (12 atoms, 700 k-points, spin-polarised): from 13 s (1 step) to 26 s (3 steps) on 16 vCPUs (AMD EPYC), summing to 2.0 min."]}}